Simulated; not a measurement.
{"formula": "CsVO3", "space_group": "Pbcm", "property": "Seebeck coefficient against doping and temperature", "of": {"carriers": "holes"}, "method": {"name": "Boltzmann equation at a constant relaxation time, on r²SCAN's bands with spin–orbit coupling", "program": "The DFT code and BoltzTraP2 26.3.1", "known_error": "In our only tests with gaps over 1 eV in r²SCAN, on three oxides and TiCoSb, whose gaps reach 2.2 eV, it fell short of all 14 measured coefficients, typically by a third. Our checks add no k-points between the lines that a note describes, so a value can occasionally be off by several times what they show, above all where many bands cross near an edge, as in a supercell."}, "notes": ["Each mass is that of one parabolic band with as many holes and the same conductivity or Seebeck coefficient.", "The values without an axis are for grains of all orientations side by side.", "While one sign of carrier conducts, the coefficient depends on how the relaxation time changes with energy, and not on its length. The second set of values has scattering in proportion to the density of states, which in doped crystals missed measurements by more, nearly always falling short, and sometimes had the wrong sign.", "Doping only moves the Fermi level in the static crystal's bands, which is crude at 10²¹ per cm³. Phonon drag and polarons are left out, and whether the crystal can be so doped or so heated isn't calculated.", "The remaining notes are on the crystal's structure and ground state.", "In a chromate or an alkali metal's vanadate, the gap in r²SCAN can be too wide, as four were by 15 to 23% in our tests."], "caution": "Some of these results are doubtful; see the notes after them.", "structure": {"cell": {"a": 5.458, "b": 12.305, "c": 5.783}, "sites": [["Cs", "4d", 0.0859, 0.0977, 0.25], ["V", "4d", 0.4494, 0.8279, 0.25], ["O", "4c", 0.4588, 0.25, 0], ["O", "4d", 0.1514, 0.8471, 0.25], ["O", "4d", 0.4102, 0.4451, 0.25]], "relaxed_in": "r²SCAN", "starting_structure": "a measured one from the Crystallography Open Database"}, "values": {"net_doping_per_cm3": [1e+18, 1e+19, 1e+20, 1e+21], "seebeck_coefficient_microvolt_per_K": {"300 K": [808, 610, 412, 215], "600 K": [853, 655, 456, 257], "900 K": [874, 676, 477, 278]}, "seebeck_coefficient_with_scattering_by_density_of_states_microvolt_per_K": {"300 K": [788, 589, 391, 198], "600 K": [860, 662, 464, 267], "900 K": [906, 708, 510, 313]}, "seebeck_coefficient_by_axis_microvolt_per_K": {"a": {"300 K": [801, 603, 404, 206], "600 K": [842, 643, 444, 244], "900 K": [854, 656, 457, 256]}, "b": {"300 K": [863, 665, 468, 277], "600 K": [null, null, null, null], "900 K": [null, null, null, null]}, "c": {"300 K": [814, 616, 418, 222], "600 K": [868, 670, 471, 273], "900 K": [917, 719, 520, 323]}}, "conductivity_over_relaxation_time_1e18_per_ohm_m_s": {"300 K": [0.0032, 0.032, 0.31, 3.0], "600 K": [0.0024, 0.024, 0.24, 2.3], "900 K": [0.002, 0.02, 0.2, 1.9]}, "conductivity_over_relaxation_time_by_axis_1e18_per_ohm_m_s": {"a": {"300 K": [0.0071, 0.071, 0.71, 6.7], "600 K": [0.005, 0.05, 0.5, 4.8], "900 K": [0.0038, 0.038, 0.38, 3.7]}, "b": {"300 K": [0.00073, 0.0073, 0.074, 0.75], "600 K": [null, null, null, null], "900 K": [null, null, null, null]}, "c": {"300 K": [0.0016, 0.016, 0.16, 1.6], "600 K": [0.0013, 0.013, 0.13, 1.3], "900 K": [0.0012, 0.012, 0.12, 1.2]}}, "fermi_level_below_the_valence_band_top_eV": {"300 K": [-0.19, -0.13, -0.07, 0.0], "600 K": [-0.42, -0.3, -0.19, -0.06], "900 K": [-0.67, -0.49, -0.31, -0.13]}, "conductivity_mass_in_electron_masses": {"300 K": [8.9, 8.9, 9.0, 9.3], "600 K": [12, 12, 12, 12], "900 K": [14, 14, 14, 15]}, "seebeck_mass_in_electron_masses": {"300 K": [11, 11, 11, 11], "600 K": [8.1, 8.1, 8.1, 7.7], "900 K": [6.4, 6.4, 6.3, 6.1]}, "highest_power_factor_over_relaxation_time_1e10_W_per_m_K2_s": {"300 K": 14, "600 K": 15, "900 K": 15}, "doping_at_that_power_factor_per_cm3": {"300 K": 1e+21, "600 K": 1e+21, "900 K": 1e+21}, "seebeck_coefficient_at_that_power_factor_microvolt_per_K": {"300 K": 215, "600 K": 257, "900 K": 278}, "gap_of_these_bands_eV": 3.48}, "ground_state": {"method": "r²SCAN", "program": "dft", "energy_above_hull_meV_per_atom": 0, "magnetic_order": "none"}, "notes_on_the_results": {"notes": ["The holes are so heavy that they may hop rather than move in bands, which the calculation assumes.", "The bands have a gap of 3.48 eV, against a gap of 3.49 eV without spin–orbit coupling.", "The sums count the calculated bands' states within 1.2 eV of the band edges, with BoltzTraP2's limit on the Fermi function's argument (fd._FD_XMAX) set to 60. For the second set, our script finds the mean squared velocity at each energy in bins of 0.005 meV, on up to eight randomly shifted k-meshes.", "BoltzTraP2 interpolated the bands from 405 k-points that symmetry leaves distinct, and misses further points near the edges by about 1 meV. The crystal's lattice planes lie up to 12.3 Å apart, so each k-point near a band edge was put on a line of 16 across the zone, at right angles to those planes. As a check, the sums were repeated with lines of half as many, and with a Fourier series that is smoother from one line to the next, each time with other random shifts. That changes the given tables of Seebeck coefficients and conductivities by 3% or less, with a coefficient's size taken as at least 86 μV/K and at most 500. Any that it changes by over 5%, or doesn't give, is null, as is an axis's coefficient wherever its conductivity is. So is any mass or power factor that rests on one, or itself changes by over 10%, or whose best doping isn't settled.", "The highest power factor is sought among the dopings of 10¹⁷ to 10²¹ per cm³ that give the coefficient the carriers' own sign, and leave the Fermi level within 0.5 eV of the gap. At 300, 600 and 900 K it is still rising at one of those limits.", "The remaining notes are on the crystal's structure and ground state.", "Learned potentials relaxed some other structures of this formula and put them higher, and DFT didn't calculate them, so one may still be lower."]}, "run_times": {"this_property": ["r²SCAN+SOC single point with band energies, 2 runs (20 atoms, 24 k-points): 27 s (bands at 27 k-points) and 69 s (bands at 101 k-points) on 16 vCPUs (AMD EPYC).", "r²SCAN+SOC single point with band energies, 2 runs (20 atoms, 24 k-points): 61 s (bands at 161 k-points) and 4.4 min (bands at 162 k-points) on 16 vCPUs.", "BoltzTraP2, band interpolation and Boltzmann transport, 3 runs (20 atoms, 22 bands): from 25 s (225 irreducible k-points) to 29 s (405 irreducible k-points) on 4 vCPUs (AMD EPYC), summing to 83 s.", "Together these used 2.0 vCPU-hours."]}}